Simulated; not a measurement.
{"formula": "Hf3NiRu2", "space_group": "P4/mmm", "property": "electric field gradients and quadrupole couplings", "method": {"name": "r²SCAN", "program": "dft", "known_error": "In our tests on 74 crystals, none a known magnet or with a U, 83 quadrupole couplings lay typically 10% from the measured ones, but small ones can be far off, and in four salts with nearly degenerate d orbitals Fe's Mössbauer splittings were mostly 1.6 to 3 times too large."}, "notes": ["Spin–orbit coupling is left out, which can move the gradients at and beside Hf. In our tests it moved some heavy elements' by next to nothing, and Bi's in Bi₂Se₃ by over half.", "The gradients are those of the magnetic state, whose order, uneven filling of the orbitals or slight distortion can give a site a gradient or an asymmetry that the structure's symmetry forbids. An NQR line leaves out the hyperfine field of that order, which would split it.", "The remaining notes are on the crystal's structure and ground state.", "r²SCAN can give a metal moments that are too large, or that the real one lacks, and can choose the wrong order."], "caution": "Some of these results are doubtful; see the notes after them.", "values": {"sites": null}, "structure": {"cell": {"a": 3.216, "c": 9.601}, "sites": [["Hf", "1a", 0, 0, 0], ["Hf", "2g", 0, 0, 0.3378], ["Ni", "1d", 0.5, 0.5, 0.5], ["Ru", "2h", 0.5, 0.5, 0.1695]], "relaxed_in": "r²SCAN", "starting_structure": "a calculated one from the Alexandria database"}, "ground_state": {"method": "r²SCAN", "program": "dft", "energy_above_hull_meV_per_atom": 59, "magnetic_order": "antiferromagnetic"}, "notes_on_the_results": {"notes": ["The gradients are for atoms at rest. Vzz is the tensor's principal value of largest size, in 10²¹ V/m², and η its asymmetry. C_Q is the size of eQVzz/h, for ¹⁷⁷Hf, which has spin 7/2 and Q = +3370 mb (Stone, IAEA, INDC(NDS)-0833, 2021). A site's number counts its element's sites in the structure's order. None is given as a value, since a gradient at Hf didn't settle.", "The gradient at Hf1 didn't settle, since its Vzz of about −1.05 changes by 0.36 on a coarser mesh of k-points.", "At Hf2, Vzz = +1.43 along c and η = 0, so ¹⁷⁷Hf has C_Q = 117 MHz and its highest NQR line at 25.0 MHz. A coarser mesh of k-points changes it by 13%.", "Vzz at other sites: Ni +4.06, Ru +0.81.", "At another element's site that isn't called unsure, a coarser mesh of k-points may change the gradient by up to a quarter, or by 0.04 × 10²¹ V/m² where it is small."]}, "run_times": {"this_property": ["r²SCAN single point with electric field gradients, 2 runs (12 atoms, spin-polarised): 37 s (512 k-points) and 55 s (1,125 k-points) on 16 vCPUs (AMD EPYC)."]}}